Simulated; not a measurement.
{"formula": "SrY2O4", "space_group": "Cmcm", "property": "point defect", "of": {"defect": "interstitial Y"}, "method": {"name": "r²SCAN supercell at one k-point, searched from several starting structures in PBEsol, corrected for its size, and set against HSE06's band edges", "program": "VASP 6.6.1, with our DFT code for the band edges and the permittivity, and pydefect 0.10.1 for the correction"}, "notes": ["Charges from +3 to +1 were calculated, in a supercell of 70 atoms whose images lie 10.1 Å apart. There, at one mean-value k-point, away from Γ, VASP relaxed six defect structures with PBEsol, and then, with r²SCAN, the best at each charge that the defect held. A relaxation stops, often at its first step in the second functional, once it is predicted to gain under 4 meV more in the first or 8 meV in the second, and that gain is counted. One that runs out of steps may have up to 50 meV left. The size correction (after Kumagai and Oba) uses a static permittivity of 16.2 to 19.2 by axis.", "The remaining notes are on the crystal's structure and ground state.", "The gap in r²SCAN is typically 20 to 30% too narrow, by our tests."], "caution": "Some of these results are doubtful; see the notes after them.", "structure": {"cell": {"a": 3.363, "b": 11.15, "c": 11.096}, "sites": [["Sr", "4c", 0, 0.1128, 0.25], ["Y", "8f", 0, 0.3669, 0.0727], ["O", "4a", 0, 0, 0], ["O", "4c", 0, 0.4545, 0.25], ["O", "8f", 0, 0.2645, 0.6087]], "relaxed_in": "r²SCAN", "starting_structure": "a calculated one from the Alexandria database"}, "values": {"host_band_gap_eV": 4.7, "stable_charges": [3, 2], "further_charges_may_be_stable": true, "transition_levels": [{"charges": "+3/+2", "above_valence_band_eV": null, "below_conduction_band_eV": null}], "formation_energy_with_fermi_level_at_valence_band_top_eV": {"+3": -6.66, "+2": null}, "formation_energy_with_fermi_level_in_mid_gap_eV": 0.39, "growth_for_these_energies": {"favours_the_defect": "most", "chemical_potentials_from_elements_at_0_K_eV": {"Y": -0.75}, "in_equilibrium_with": ["the phases into which the crystal would decompose, in its place", "elemental Sr", "solid SrO from the Materials Project", "solid Y₂O₃ from the Materials Project"]}, "opposite_growth": {"chemical_potentials_from_elements_at_0_K_eV": {"Y": -8.03}, "in_equilibrium_with": ["the phases into which the crystal would decompose, in its place", "O₂ gas at 1000 K and 1 bar", "solid Y₂O₃ from the Materials Project"], "adds_to_formation_energy_eV": 7.28}, "unpaired_electrons": {"+3": 0, "+2": 1}}, "ground_state": {"method": "r²SCAN", "program": "our DFT code", "energy_above_hull_meV_per_atom": 32, "magnetic_order": "none"}, "notes_on_the_results": {"notes": ["Aligned by the mean electrostatic potential, HSE06's valence-band top lies 0.76 eV below r²SCAN's, and its conduction-band bottom 0.26 eV above r²SCAN's, whose gap is 3.68 eV with the supercell's settings. Unless it is said below, a deep level stays put while those edges move, so its depth changes by that edge's shift.", "It isn't known whether the defect can turn negative.", "At a charge of +3, it has 4 O at 2.05 to 2.08 Å. At a charge of +2 the defect has the localised electron. 45% of its orbital is on one Y, with 41% in all on four more Y nearby. The first Y's 5 bonds to O, of 2.05 to 3.13 Å, lengthen by between 0.02 and 0.06 Å.", "These energies put the crystal 22 meV per atom above its competing phases of other formulas, which is within the functional's error, so it is taken as level with them, which narrows the chemical potentials' range or fixes them. From its element at 0 K, whatever else that would form, it costs 0.75 eV less.", "The following capture's numbers are only for information, and aren't settled, since the energy of one of its two charges isn't. At a charge of +2 the defect can capture a hole from the valence-band top, which frees 4.08 eV. The atoms then move, by 1.8 amu^½ Å in mass-weighted distance, and give 0.77 eV to phonons, so the emission peaks at 3.30 eV. Of that relaxation, 0.32 eV is the correction for the cell's size, mostly for the ions' polarisation beyond it. The motion and its forces are only those within the cell. By the forces that set off that motion, the phonons' mean energy is 67 meV, and so the Huang–Rhys factor is 12. That makes the band 0.54 eV wide at half its height in the cold, and 0.58 eV at 300 K. The two states' parabolas cross 3.5 eV up, which is the classical barrier to capture without light. Any error in HSE06's gap passes into these energies.", "At a charge of +2 the electron is loosely trapped. In our tests such ones came out up to 1.1 eV deeper than in HSE06, so that charge's energy and levels aren't settled. Whether a charge more negative than +2 is stable isn't known, since that turns on an energy that this method can't give.", "These numbers aren't settled, and are only for information. With the Fermi level at the valence-band top, the formation energy came out at −2.58 eV at a charge of +2, 2.00 eV or less at +1 and 6.67 eV or less at 0. A bound isn't a run's energy, but that of the next charge with a weakly bound carrier added. A localised carrier's energy is from an orbital of the distorted cell without it, and moves with its band edge from r²SCAN to HSE06. Counted from the valence-band top, the runs put the level (+3/+2) at 4.08 eV.", "O₂ is taken as no richer than at 1000 K and 1 bar, and all else is at 0 K. With the Fermi level less than 2.22 eV above the valence-band top its energy is below zero, so it would form until it had pushed the Fermi level back.", "The size correction reaches 1.6 eV, so the energy at a charge of +3 is less sure. Only its likeliest places were calculated, so a lower one may have been missed. Only the nearest neighbours are listed, so longer bonds may be left out. Where Y has a partly filled d shell, its levels are less sure, since r²SCAN misplaces such a shell. HSE06 often makes so wide a gap too narrow, by a few tenths of an eV or, in the widest, by over 2 eV, so levels may lie further from one edge or both than is given, and one just inside the true gap may be missed. The edges' error also passes into the formation energies of charged states, and of those with a shallow or localised carrier.", "The remaining notes are on the crystal's structure and ground state.", "The crystal lies 32 meV per atom above another structure of this formula, a measured one (COD 2002282) in space group Pnma."], "on_the_method": {"known_error": "This sort of defect wasn't checked systematically, but donors' levels deeper than 0.1 eV were 0.4 eV from measured ones on average, and anion vacancies' 0.6 eV; formation energies were 0.5 eV off for Schottky and Frenkel pairs, nearly all in halides, and a like calculation of neutral oxygen vacancies was 0.8 eV off."}}, "run_times": {"this_property": ["Our DFT code, r²SCAN single point (14 atoms, 48 k-points): 9 s on 4 vCPUs (AMD EPYC).", "Our DFT code, HSE06 single point with band energies (14 atoms, 24 k-points, bands at 1 k-point): 30 s on 16 vCPUs (AMD EPYC).", "Our DFT code, r²SCAN single point with band energies (14 atoms, 96 k-points, bands at 4 k-points): 13 s on 4 vCPUs (AMD EPYC).", "Our DFT code, r²SCAN DFPT Γ-point phonons, permittivity and Born charges with their ground state (14 atoms, 48 k-points, further k-points of its own for the field's response): 28 s on 16 vCPUs (AMD EPYC).", "pydefect, finite-size charge corrections, 13 runs: 2 to 4 s each on 4 vCPUs, summing to 30 s.", "Its runs, timed or not, include those on the perfect crystal, and any on an element, but not those behind its hull of competing phases."]}}